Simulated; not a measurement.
{"formula": "AcCoPaO5", "space_group": "C2/c", "property": "effective masses", "method": {"name": "r²SCAN+U without spin–orbit coupling or phonons, as the bare bands' conductivity masses, averaged over each edge's carriers at 300 K", "program": "The DFT code and BoltzTraP2 26.3.1"}, "notes": ["A carrier's mass is the harmonic mean over directions.", "The distance to the next band is the least at one k-point, among the states within 0.1 eV of the edge.", "The moments are held in their order, which a real crystal may have lost at 300 K. Another order, even of nearly the same energy, can halve or double a heavy mass.", "These masses can depend strongly on the U, and with the same U two codes differed by a quarter in one of our tests. Real carriers in such a crystal may hop as small polarons, which are left out.", "In reality an actinide's 5f bands are much changed by spin–orbit coupling and by correlation, which are left out, so the figures for any edge that is made of them are only a rough guide.", "The remaining notes are on the crystal's structure and ground state.", "Few compounds of Pa have been made, so a missing competing phase is likelier than usual.", "In our tests on oxides, the gap in r²SCAN with a U missed measured ones by 0.5 eV on average, and was about as often too wide as too narrow.", "r²SCAN+U can choose the wrong magnetic order, or give one to a crystal that really has none."], "caution": "Some of these results are doubtful; see the notes after them.", "values": {"electron_mass_mₑ": 13, "electron_masses_by_direction_mₑ": {"along c": 7.1, "along b": 17, "normal to the bc plane": 29}, "electron_density_of_states_mass_mₑ": 12, "effective_density_of_conduction_states_at_300_K_per_cm3": 1.1e+21, "distance_to_the_next_conduction_band_of_its_spin_eV": 0.0, "hole_mass_mₑ": 9.7, "hole_masses_by_direction_mₑ": {"along b": 6.7, "at 11° from [101]": 11, "at 5° from [10−1]": 14}, "hole_density_of_states_mass_mₑ": 7.9, "effective_density_of_valence_states_at_300_K_per_cm3": 5.5e+20, "distance_to_the_next_valence_band_of_its_spin_eV": 0.0}, "structure": {"cell": {"a": 7.035, "b": 9.926, "c": 7.844, "beta": 110.74}, "sites": [["Co", "4e", 0, 0.3189, 0.25], ["Ac", "4e", 0, 0.659, 0.25], ["Pa", "4a", 0, 0, 0], ["O", "4e", 0, 0.9083, 0.25], ["O", "8f", 0.1128, 0.1989, 0.1102], ["O", "8f", 0.181, 0.45, 0.4254]], "relaxed_in": "r²SCAN+U (U = 2.3 eV on Co)", "starting_structure": "a calculated one from the Alexandria database"}, "ground_state": {"method": "r²SCAN+U", "program": "dft", "energy_above_hull_meV_per_atom": 124, "magnetic_order": "antiferromagnetic"}, "notes_on_the_results": {"notes": ["The magnetic cell is twice as large as the crystal's primitive cell. That folds the bands, so the next band can be the same one, brought from another wavevector."], "on_the_method": {"known_error": "We have no test on magnets or on bands as narrow as its electrons' and holes', whose masses depend strongly on the functional and the U, and whose real carriers often hop as small polarons."}}, "run_times": {"this_property": ["r²SCAN+U single point with band energies, 7 runs (32 atoms, 80 k-points, spin-polarised): from 2.9 min (bands at 21 k-points) to 8.4 min (bands at 208 k-points) on 16 vCPUs (Intel Xeon), summing to 40 min.", "BoltzTraP2, band interpolation and Boltzmann transport (32 atoms, 24 bands, 241 irreducible k-points): 5 s on 4 vCPUs (AMD EPYC).", "Together these used 11 vCPU-hours."]}}